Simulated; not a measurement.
{"material": "amorphous Zn₅₄Ga₂₃In₂₃ oxide", "nominal_atomic_percent": {"Ga": 10.31, "In": 10.31, "O": 55.16, "Zn": 24.22}, "how_its_cells_were_made": "The learned potential PET-MAD-S 1.6 cooled 6 melts of about 97 atoms (starting temperature 3000 to 3300 K) at 67 to 74 K/ps, with its pressure corrected to DFT's, to 45% of their starting temperature, and then to 300 K in a few ps. VASP, in r²SCAN+rVV10 without spin, then relaxed each glass's atoms and volume at 0 K. Springs kept the hot anions from pairing. So fast a quench leaves more disorder than a real glass has, and the composition may really crystallise or unmix.", "cell": "Number 2 of 6. One cell's values scatter about the glass's.", "atoms_in_the_cell": {"Ga": 10, "In": 10, "O": 54, "Zn": 24}, "structure": {"method": "A learned potential's quench, last relaxed in r²SCAN+rVV10 by our DFT code.", "cubic_cell_side_angstrom": 10.747, "positions_angstrom": {"Ga": [[0.73, 9.83, 2.76], [2.66, 5.32, 9.0], [9.63, 8.93, 9.44], [2.05, 1.89, 1.49], [6.22, 8.35, 1.49], [9.49, 7.88, 1.43], [5.34, 9.7, 4.16], [8.65, 3.55, 8.94], [0.79, 6.86, 3.27], [3.07, 5.9, 1.26]], "In": [[2.85, 1.37, 4.41], [4.93, 3.24, 10.57], [7.74, 5.09, 6.31], [4.87, 7.3, 7.04], [7.53, 0.25, 10.4], [9.88, 2.04, 4.29], [10.56, 4.26, 1.08], [4.32, 4.0, 6.69], [6.68, 1.88, 5.2], [4.56, 10.35, 7.33]], "O": [[0.86, 1.78, 8.45], [1.67, 0.59, 2.72], [3.31, 7.56, 0.48], [9.99, 10.67, 3.59], [4.51, 2.73, 4.93], [9.68, 6.85, 3.01], [6.17, 6.93, 0.4], [1.49, 8.5, 3.82], [1.26, 5.76, 1.78], [0.98, 2.5, 5.27], [2.88, 0.18, 6.1], [0.5, 2.33, 0.63], [5.76, 9.99, 0.77], [9.14, 7.3, 10.5], [7.99, 8.73, 2.13], [6.45, 3.51, 6.69], [8.2, 8.82, 5.46], [0.74, 9.31, 9.24], [6.72, 0.19, 3.92], [2.16, 4.49, 7.33], [6.24, 0.79, 6.98], [5.13, 8.75, 8.58], [4.21, 2.96, 8.5], [8.1, 9.67, 8.57], [4.2, 5.51, 2.63], [6.99, 4.09, 9.65], [0.43, 8.61, 1.42], [7.33, 5.88, 4.38], [4.34, 5.78, 5.58], [9.35, 4.11, 7.25], [3.2, 4.56, 10.67], [8.43, 4.67, 1.42], [6.88, 6.64, 7.29], [8.83, 1.13, 5.84], [4.85, 8.98, 5.73], [1.34, 6.53, 9.34], [2.61, 7.74, 6.82], [10.01, 4.4, 9.84], [8.67, 1.71, 9.06], [4.33, 5.91, 8.54], [4.22, 0.14, 3.31], [5.85, 1.34, 9.87], [0.5, 9.65, 6.44], [9.76, 7.56, 7.95], [5.7, 8.11, 3.25], [1.08, 5.74, 4.67], [3.17, 0.03, 8.83], [2.59, 3.01, 2.89], [7.94, 3.02, 3.95], [5.55, 2.89, 1.8], [3.37, 1.65, 0.27], [10.34, 3.75, 3.13], [9.48, 10.33, 10.74], [7.66, 1.19, 1.53]], "Zn": [[4.39, 10.69, 10.32], [4.76, 7.39, 9.88], [8.26, 10.59, 2.75], [1.65, 8.19, 10.53], [5.31, 6.33, 3.96], [7.53, 5.68, 10.73], [8.21, 0.51, 7.5], [10.18, 6.1, 9.08], [7.99, 7.71, 4.0], [6.14, 2.32, 8.24], [1.34, 4.02, 3.97], [2.67, 1.93, 9.13], [5.63, 0.89, 2.14], [0.9, 8.03, 7.66], [10.44, 1.17, 10.0], [7.52, 3.04, 1.94], [2.31, 6.05, 6.02], [7.97, 8.17, 7.25], [4.42, 3.69, 3.17], [8.73, 4.96, 3.36], [1.41, 0.02, 7.72], [0.54, 3.22, 7.09], [2.24, 9.14, 5.49], [9.66, 10.0, 5.49]]}}, "density": {"method": "The volume that VASP's r²SCAN+rVV10 gave after the learned potential's quench.", "known_error": "It was 4% from the measured density (root mean square) in 45 oxide glasses and dense films.", "g_per_cm3": 5.72}, "thermal_conductivity": {"method": "Calculated by the harmonic theory of Allen and Feldman, in r²SCAN+rVV10 without spin, by our plane-wave PAW DFT code. That relaxed the cell's atoms again at its volume, to 0.003 eV/Å, and found its force constants by perturbation theory, at 500 eV and Γ. They were interpolated to 4×4×4 wavevectors, with the long-ranged forces of the Born charges. A mode's diffusivity sums its couplings to the others by the heat flux, and we gave that sum's delta function a Gaussian's standard deviation of 0.97 meV, which is four spacings of the lower half of the modes. The modes have Bose–Einstein statistics, and the structure is frozen at every temperature. Anharmonicity, the long free paths of sound waves, any electrons' heat and a film's interfaces are left out.", "known_error": "It usually reads low, and it failed its check on films. For about 55 bulk oxide glasses at room temperature, it gave a median 0.8 of the measured value, and 0.65 to 1.1 for eight in ten. About a quarter of those were measured as diffusivities, which we multiplied by our own heat capacities. For 19 oxide and nitride films the median was 0.8 too, but that range was 0.5 to 1.6, and it predicted the changes between one laboratory's films no better than assuming none. In–Zn and In–Ga–Zn oxides read 0.45 to 0.75, and no oxide of Hf or Zr could be checked. Other temperatures are nearly unchecked, and the cold values can be much lower still, as Si₃N₄'s was at 100 K.", "at_300_k_w_per_m_k": 0.737, "along_x_y_and_z_at_300_k_w_per_m_k": [0.721, 0.751, 0.738], "by_temperature_w_per_m_k": {"100 K": 0.446, "150 K": 0.567, "200 K": 0.647, "250 K": 0.7, "300 K": 0.737, "400 K": 0.781, "500 K": 0.804, "600 K": 0.818}}, "dielectric_response": {"method": "Perturbation theory in r²SCAN+rVV10 by our DFT code, on a shifted 2×2×2 mesh, with the ions' part from the harmonic modes at Γ. One soft mode can dominate that part in a cell.", "known_error": "These weren't themselves checked against measurements. In 356 oxide cells both constants were a median 2% above those of a method in VASP, whose static constant erred by about 25% against measured oxides. That one was 1.6 to 1.8 times too high for five of nine films with much La or Zr, and only 0.4 to 0.6 of the four highest measured constants, those of Nb₂O₅, SrTa₂O₆, LaLuO₃ and a bismuth borate.", "electronic_dielectric_constant": 4.13, "static_dielectric_constant": 12.4, "mean_born_charges_e": {"Ga": 2.82, "In": 3.17, "O": -2.04, "Zn": 2.1}}, "run_times": ["r²SCAN+rVV10 relaxation, perturbation theory with a field and Allen–Feldman sums in our DFT code (98 atoms): 695 s on 16 vCPUs (AMD EPYC)."]}